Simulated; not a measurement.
{"formula": "SmFeO3", "space_group": "Pnma", "property": "effective masses", "method": {"name": "r²SCAN+U without spin–orbit coupling or phonons, as the bare bands' conductivity masses, averaged over each edge's carriers at 300 K", "program": "Our DFT code and BoltzTraP2 26.3.1"}, "notes": ["A carrier's mass is the harmonic mean over directions.", "The distance to the next band is the least at one k-point, among the states within 0.1 eV of the edge.", "Real 4f levels, which are left out, can lie within the gap, and then take the place of a band edge.", "The moments are held in their order, which a real crystal may have lost at 300 K. Another order, even of nearly the same energy, can halve or double a heavy mass.", "These masses can depend strongly on the U, and with the same U two codes differed by a quarter in one of our tests. Real carriers in such a crystal may hop as small polarons, which are left out.", "Coordinates of k are in the reciprocal axes of the conventional cell.", "The remaining notes are on the crystal's structure and ground state.", "Sm is calculated as trivalent, with its 4f electrons held in the core, so their moment and levels are left out. Its PAW file is pslibrary's, regenerated with an added f projector that was set by agreement with VASP.", "Sm's empty 4f level may really lie below the conduction band, and narrow the gap.", "In our tests on oxides, the gap in r²SCAN with a U missed measured ones by 0.5 eV on average, and was about as often too wide as too narrow.", "r²SCAN+U can choose the wrong magnetic order, or give one to a crystal that really has none."], "caution": "Some of these results are doubtful; see the notes after them.", "values": {"electron_mass_mₑ": 4.1, "electron_masses_by_direction_mₑ": {"along a": 2.3, "along c": 6.5, "along b": 7.0}, "electron_density_of_states_mass_mₑ": 3.5, "effective_density_of_conduction_states_at_300_K_per_cm3": 1.6e+20, "conduction_bottom_at": "zone-boundary point k = (0, 0.5, 0.5)", "distance_to_the_next_conduction_band_of_its_spin_eV": 0.01, "hole_mass_mₑ": 1.9, "hole_masses_by_direction_mₑ": {"along b": 1.8, "along a": 1.9, "along c": 2.0}, "hole_density_of_states_mass_mₑ": 2.1, "effective_density_of_valence_states_at_300_K_per_cm3": 7.5e+19, "valence_top_at": "zone-boundary point k = (0, 0.5, 0.5)", "distance_to_the_next_valence_band_of_its_spin_eV": 0.0}, "structure": {"cell": {"a": 5.626, "b": 7.716, "c": 5.384}, "sites": [["Sm", "4c", 0.061, 0.25, 0.5157], ["Fe", "4a", 0, 0, 0], ["O", "4c", 0.4697, 0.25, 0.4024], ["O", "8d", 0.2012, 0.5512, 0.3]], "relaxed_in": "r²SCAN+U (U = 2.5 eV on Fe)", "starting_structure": "a measured one from the Crystallography Open Database"}, "ground_state": {"method": "r²SCAN+U", "program": "our DFT code", "energy_above_hull_meV_per_atom": 0, "magnetic_order_without_4f_moments": "antiferromagnetic"}, "notes_on_the_results": {"notes": ["The remaining notes are on the crystal's structure and ground state.", "Learned potentials relaxed some other structures of this formula and put them higher, and DFT didn't calculate them, so one may still be lower."], "on_the_method": {"known_error": "We have no test on magnets or on bands as narrow as its electrons', whose masses depend strongly on the functional and the U, and whose real carriers often hop as small polarons."}}, "run_times": {"this_property": ["Our DFT code, r²SCAN+U single point with band energies, 5 runs (20 atoms, 180 k-points, spin-polarised): from 25 s (bands at 78 k-points) to 48 s (bands at 320 k-points) on 16 vCPUs (AMD EPYC), summing to 3.2 min.", "BoltzTraP2, band interpolation and Boltzmann transport (20 atoms, 20 bands, 589 irreducible k-points): 15 s on 4 vCPUs (AMD EPYC).", "Together these used 52 vCPU-minutes."]}}